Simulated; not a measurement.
{"formula": "C5H5AgO4", "space_group": "P2_1", "property": "Bader charges", "method": {"name": "r²SCAN+rVV10, with Bader's analysis of the density", "program": "our DFT code", "known_error": "In our tests on over 100 crystals, our DFT code's and VASP's mean charges of an element differed by 0.01 e in the median, and by about 0.3 e at most, in perchlorates, where our DFT code's match a calculation with all the electrons."}, "notes": ["Sites are numbered by element in the order of the structure's list, and are given only where an element's atoms differ by 0.05 e or more.", "A Bader charge is not an oxidation state: in a salt it's usually smaller, and in an alloy it also counts how the atoms share the space.", "Our own script averages the atoms' charges, and gives any maximum of the density on a bond between two like atoms of a non-metal or metalloid to those atoms.", "The remaining notes are on the crystal's structure and ground state.", "r²SCAN+rVV10 puts Cu's and Ag's filled d levels too high, so such a compound's gap is typically 0.6 to 1.1 eV too narrow, and can close."], "structure": {"cell": {"a": 9.316, "b": 5.282, "c": 12.572, "beta": 108.27}, "sites": [["Ag", "2a", 0.1643, 0, 0.2772], ["Ag", "2a", 0.3215, 0.5562, 0.2958], ["H", "2a", 0.0748, 0.269, 0.6437], ["H", "2a", 0.1095, 0.0219, 0.0543], ["H", "2a", 0.1423, 0.6879, 0.8901], ["H", "2a", 0.1607, 0.7022, 0.6624], ["H", "2a", 0.2599, 0.1507, 0.6739], ["H", "2a", 0.261, 0.37, 0.0236], ["H", "2a", 0.265, 0.8106, 0.081], ["H", "2a", 0.3284, 0.568, 0.7546], ["H", "2a", 0.3371, 0.8224, 0.5627], ["H", "2a", 0.412, 0.1911, 0.111], ["C", "2a", 0.0176, 0.0354, 0.8395], ["C", "2a", 0.1599, 0.8907, 0.9046], ["C", "2a", 0.1672, 0.2978, 0.5097], ["C", "2a", 0.1838, 0.3033, 0.6319], ["C", "2a", 0.2069, 0.9678, 0.0289], ["C", "2a", 0.2504, 0.5643, 0.6696], ["C", "2a", 0.3166, 0.1852, 0.0342], ["C", "2a", 0.3297, 0.623, 0.5821], ["C", "2a", 0.3713, 0.1404, 0.935], ["C", "2a", 0.485, 0.4995, 0.6194], ["O", "2a", 0.0334, 0.2616, 0.8161], ["O", "2a", 0.1056, 0.4149, 0.1803], ["O", "2a", 0.1018, 0.1414, 0.4407], ["O", "2a", 0.2357, 0.4992, 0.4811], ["O", "2a", 0.284, 0.9637, 0.8665], ["O", "2a", 0.409, 0.1279, 0.3162], ["O", "2a", 0.474, 0.2391, 0.9114], ["O", "2a", 0.4927, 0.273, 0.5914]], "relaxed_in": "r²SCAN+rVV10", "starting_structure": "a measured one from the Crystallography Open Database"}, "values": {"mean_charges_e": {"Ag": 0.68, "H": 0.07, "C": 0.76, "O": -1.21}, "charges_of_unlike_sites_e": {"H1": 0.1, "H2": 0.04, "H3": 0.08, "H4": 0.05, "H5": 0.08, "H6": 0.06, "H7": 0.05, "H8": 0.07, "H9": 0.1, "H10": 0.09, "C1": 1.72, "C2": 0.46, "C3": 1.61, "C4": 0.0, "C5": 0.0, "C6": 0.01, "C7": 0.01, "C8": 0.43, "C9": 1.63, "C10": 1.73, "O1": -1.23, "O2": -1.23, "O3": -1.25, "O4": -1.13, "O5": -1.13, "O6": -1.24, "O7": -1.25, "O8": -1.22}, "mean_basin_volumes_Å3": {"Ag": 20.3, "H": 6.1, "C": 6.7, "O": 15.5}}, "ground_state": {"method": "r²SCAN+rVV10", "program": "our DFT code", "energy_above_hull_meV_per_atom": 205, "magnetic_order": "none"}, "notes_on_the_results": {"notes": ["The remaining notes are on the crystal's structure and ground state.", "Its volume ends 7% smaller than in the measured structure from which it began. The calculation leaves out thermal and zero-point expansion."]}, "run_times": {"this_property": ["Our DFT code, r²SCAN+rVV10 single point with Bader charges (60 atoms, 72 k-points): 55 s on 16 vCPUs (AMD EPYC)."]}}